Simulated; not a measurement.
{"material": "Al(111) on HfSi₂(111) (C49 structure)", "family": "metal films on silicides and a germanide", "design": {"metal": "Al(111)", "substrate": "HfSi2(111)"}, "interface": "Al(111) on HfSi₂(111) (C49 structure)", "metal_structure": "fcc", "model": "A clean film on a clean face, at 0 K. It is strained to a common cell with at least six of its atoms to a layer, and never to a smaller one or a multiple of that, even where the two lattices match, so it usually meets the face at many different sites. The work of adhesion is the work to part them, or twice the metal's surface energy if that is less. The contact angle follows from it by the Young–Dupré equation.", "method": "r²SCAN+rVV10 with PAW at 450 eV, in the DFT code. The learned potential PET-MAD searched for the face's reconstruction and the film's placing, and DFT relaxed the lowest that it found, with the ceramic's lower half held and the film's outer layers rigid. There is no dipole correction. Each material's crystal and surface energy, and an insulator's band edges, were calculated once beforehand, and aren't among this design's timed runs.", "check_against_measurements": {"summary": "No measurement of wetting was found for these crystals, so the values are unchecked. On insulating oxides and halides, the same method's changes were 0.73 J/m² off, against 0.84 for predicting none.", "properties": {}}, "work_of_adhesion_J_per_m2": 1.99, "work_to_part_J_per_m2": 1.99, "work_to_part_before_sides_relax_J_per_m2": 2.22, "work_to_part_by_PET_MAD_J_per_m2": 1.65, "contact_angle_degrees": 21, "metal_surface_energy_J_per_m2": 1.03, "ceramic_surface_energy_mean_of_both_faces_J_per_m2": 1.94, "first_layer_above_highest_ceramic_atom_angstrom": 1.88, "first_layer_to_nearest_ceramic_atom": {"Al–Si": {"least_angstrom": 2.43, "mean_angstrom": 2.63}, "Al–Hf": {"least_angstrom": 2.88, "mean_angstrom": 3.45}}, "in_the_top_angstrom_of_a_cell_of_the_bare_face": "3 Si and 1 Hf", "area_angstrom2": 114.0, "film_principal_strains": [0.0393, -0.0049], "angle_as_laid_between_film_shortest_in_plane_bond_and_face_shortest_repeat_degrees": 18.6, "k_mesh": [3, 2, 1], "crystals": ["HfSi₂ is indexed in Cmcm, with a = 3.652 Å, b = 14.527 Å, c = 3.636 Å, as DFT relaxed it. It started from the Crystallography Open Database's entry 1538646, which PET-MAD relaxed first."], "structure_relaxed_by_PET_MAD": {"cell_angstrom": [[-8.38, -5.075, 0.0], [5.709, -10.151, 0.0], [0.0, 0.0, 29.228]], "elements": ["Si", "Si", "Si", "Hf", "Hf", "Hf", "Hf", "Hf", "Hf", "Si", "Si", "Si", "Si", "Si", "Si", "Si", "Si", "Si", "Si", "Si", "Si", "Hf", "Hf", "Hf", "Hf", "Hf", "Hf", "Si", "Si", "Si", "Si", "Si", "Si", "Si", "Si", "Si", "Si", "Si", "Si", "Hf", "Hf", "Hf", "Hf", "Hf", "Hf", "Si", "Si", "Si", "Si", "Si", "Si", "Si", "Si", "Si", "Si", "Si", "Si", "Hf", "Hf", "Hf", "Hf", "Hf", "Hf", "Si", "Si", "Si", "Si", "Si", "Si", "Si", "Si", "Si", "Al", "Al", "Al", "Al", "Al", "Al", "Al", "Al", "Al", "Al", "Al", "Al", "Al", "Al", "Al", "Al", "Al", "Al", "Al", "Al", "Al", "Al", "Al", "Al", "Al", "Al", "Al", "Al", "Al", "Al", "Al", "Al", "Al", "Al", "Al", "Al", "Al", "Al", "Al", "Al", "Al", "Al", "Al", "Al", "Al", "Al", "Al", "Al", "Al", "Al", "Al", "Al", "Al", "Al", "Al", "Al", "Al", "Al", "Al", "Al", "Al", "Al", "Al", "Al"], "positions_angstrom": [[-1.047, -5.669, 5.5], [-0.157, -0.594, 5.5], [-1.937, -10.744, 5.5], [-2.273, -8.102, 5.962], [-1.383, -3.026, 5.962], [-3.164, -13.177, 5.962], [1.42, -4.864, 6.672], [-6.069, -4.864, 6.672], [0.53, -9.94, 6.672], [1.228, -2.225, 6.435], [-0.553, -12.376, 6.435], [0.337, -7.3, 6.435], [-3.959, -6.479, 7.382], [2.64, -11.555, 7.382], [3.531, -6.479, 7.382], [-4.429, -9.022, 7.366], [-3.539, -3.947, 7.366], [3.06, -9.022, 7.366], [-0.208, -3.2, 8.247], [-1.988, -13.35, 8.247], [-1.098, -8.275, 8.247], [-1.446, -5.623, 8.323], [-0.556, -0.548, 8.323], [-2.336, -10.699, 8.323], [-6.022, -7.407, 9.064], [0.577, -12.482, 9.064], [1.467, -7.407, 9.064], [1.248, -4.766, 9.253], [-6.242, -4.766, 9.253], [0.358, -9.841, 9.253], [-3.964, -9.083, 9.964], [-3.073, -4.007, 9.964], [3.526, -9.083, 9.964], [-3.526, -6.544, 9.966], [3.073, -11.619, 9.966], [-4.416, -11.619, 9.966], [-7.798, -5.804, 10.735], [-1.207, -10.877, 10.744], [-0.299, -5.816, 10.722], [-1.467, -8.217, 10.929], [-0.578, -3.144, 10.909], [-2.357, -13.291, 10.932], [2.362, -4.97, 11.685], [-5.124, -4.967, 11.666], [1.475, -10.044, 11.673], [-6.339, -7.4, 11.774], [0.25, -12.467, 11.773], [1.177, -7.395, 11.778], [-3.101, -6.609, 12.478], [-2.186, -1.527, 12.458], [-3.965, -11.67, 12.499], [-3.551, -9.152, 12.493], [-2.652, -4.076, 12.456], [3.947, -9.156, 12.468], [0.498, -3.279, 13.499], [-1.261, -13.425, 13.55], [-0.301, -8.352, 13.501], [0.35, -0.653, 13.344], [-1.422, -10.778, 13.371], [-0.564, -5.727, 13.314], [-5.171, -7.558, 14.169], [1.502, -12.604, 14.118], [2.412, -7.573, 14.188], [1.843, -4.912, 14.579], [-5.477, -4.85, 14.497], [1.065, -9.96, 14.579], [-3.013, -9.194, 14.934], [-2.23, -4.26, 14.92], [4.469, -9.332, 14.869], [-2.487, -6.818, 14.89], [-1.568, -1.85, 14.876], [-3.304, -12.021, 14.916], [-5.75, -11.011, 16.82], [-4.415, -8.382, 16.912], [-4.497, -13.403, 17.025], [-2.911, -10.793, 17.044], [-9.946, -13.327, 16.944], [-8.559, -10.915, 16.294], [-2.945, -15.954, 16.848], [-1.662, -13.459, 16.754], [-8.56, -16.111, 16.642], [-7.257, -13.483, 16.779], [-1.392, -18.587, 16.706], [-0.196, -16.075, 16.782], [-7.219, -18.64, 16.804], [-5.797, -16.044, 16.679], [-5.77, -20.972, 17.048], [-4.11, -18.542, 17.082], [-7.242, -11.743, 19.069], [-5.835, -9.213, 19.092], [-5.844, -14.326, 19.133], [-4.423, -11.726, 19.187], [-3.018, -9.158, 19.207], [-10.0, -11.703, 19.166], [-4.389, -16.768, 19.13], [-2.975, -14.287, 19.15], [-1.58, -11.79, 19.16], [-8.6, -14.335, 19.119], [-2.866, -19.416, 19.214], [-1.567, -16.849, 19.125], [-0.188, -14.304, 19.1], [-7.188, -16.827, 19.057], [1.222, -16.823, 19.186], [-5.753, -19.306, 19.178], [-8.619, -12.63, 21.424], [-7.238, -10.092, 21.424], [-7.192, -15.168, 21.424], [-5.811, -12.63, 21.424], [-4.43, -10.092, 21.424], [-3.048, -7.554, 21.424], [-5.765, -17.705, 21.424], [-4.384, -15.168, 21.424], [-3.002, -12.63, 21.424], [-1.621, -10.092, 21.424], [-4.338, -20.243, 21.424], [-2.956, -17.705, 21.424], [-1.575, -15.168, 21.424], [-0.194, -12.63, 21.424], [-0.148, -17.705, 21.424], [1.234, -15.168, 21.424], [-5.826, -10.938, 23.728], [-4.445, -8.4, 23.728], [-4.399, -13.476, 23.728], [-3.018, -10.938, 23.728], [-10.016, -13.476, 23.728], [-8.635, -10.938, 23.728], [-2.972, -16.013, 23.728], [-1.59, -13.476, 23.728], [-8.589, -16.013, 23.728], [-7.207, -13.476, 23.728], [-1.544, -18.551, 23.728], [-0.163, -16.013, 23.728], [-7.161, -18.551, 23.728], [-5.78, -16.013, 23.728], [-5.734, -21.089, 23.728], [-4.353, -18.551, 23.728]]}, "structure_relaxed_by_DFT": {"cell_angstrom": [[-8.38, -5.075, 0.0], [5.709, -10.151, 0.0], [0.0, 0.0, 29.228]], "elements": ["Si", "Si", "Si", "Hf", "Hf", "Hf", "Hf", "Hf", "Hf", "Si", "Si", "Si", "Si", "Si", "Si", "Si", "Si", "Si", "Si", "Si", "Si", "Hf", "Hf", "Hf", "Hf", "Hf", "Hf", "Si", "Si", "Si", "Si", "Si", "Si", "Si", "Si", "Si", "Si", "Si", "Si", "Hf", "Hf", "Hf", "Hf", "Hf", "Hf", "Si", "Si", "Si", "Si", "Si", "Si", "Si", "Si", "Si", "Si", "Si", "Si", "Hf", "Hf", "Hf", "Hf", "Hf", "Hf", "Si", "Si", "Si", "Si", "Si", "Si", "Si", "Si", "Si", "Al", "Al", "Al", "Al", "Al", "Al", "Al", "Al", "Al", "Al", "Al", "Al", "Al", "Al", "Al", "Al", "Al", "Al", "Al", "Al", "Al", "Al", "Al", "Al", "Al", "Al", "Al", "Al", "Al", "Al", "Al", "Al", "Al", "Al", "Al", "Al", "Al", "Al", "Al", "Al", "Al", "Al", "Al", "Al", "Al", "Al", "Al", "Al", "Al", "Al", "Al", "Al", "Al", "Al", "Al", "Al", "Al", "Al", "Al", "Al", "Al", "Al", "Al", "Al"], "positions_angstrom": [[-1.047, -5.669, 5.5], [-0.157, -0.594, 5.5], [-1.937, -10.744, 5.5], [-2.273, -8.102, 5.962], [-1.383, -3.026, 5.962], [-3.164, -13.177, 5.962], [1.42, -4.864, 6.672], [-6.069, -4.864, 6.672], [0.53, -9.94, 6.672], [1.228, -2.225, 6.435], [-0.553, -12.376, 6.435], [0.337, -7.3, 6.435], [-3.959, -6.479, 7.382], [2.64, -11.555, 7.382], [3.531, -6.479, 7.382], [-4.429, -9.022, 7.366], [-3.539, -3.947, 7.366], [3.06, -9.022, 7.366], [-0.208, -3.2, 8.247], [-1.988, -13.35, 8.247], [-1.098, -8.275, 8.247], [-1.446, -5.623, 8.323], [-0.556, -0.548, 8.323], [-2.336, -10.699, 8.323], [-6.022, -7.407, 9.064], [0.577, -12.482, 9.064], [1.467, -7.407, 9.064], [1.248, -4.766, 9.253], [-6.242, -4.766, 9.253], [0.358, -9.841, 9.253], [-3.964, -9.083, 9.964], [-3.073, -4.007, 9.964], [3.526, -9.083, 9.964], [-3.526, -6.544, 9.966], [3.073, -11.619, 9.966], [-4.416, -11.619, 9.966], [-7.793, -5.793, 10.754], [-1.201, -10.868, 10.758], [-0.296, -5.799, 10.742], [-1.456, -8.214, 10.911], [-0.565, -3.135, 10.9], [-2.352, -13.291, 10.918], [2.356, -4.951, 11.692], [-5.133, -4.955, 11.668], [1.467, -10.028, 11.676], [-6.342, -7.38, 11.786], [0.242, -12.453, 11.773], [1.163, -7.374, 11.792], [-3.087, -6.603, 12.473], [-2.181, -1.523, 12.458], [-3.963, -11.667, 12.496], [-3.537, -9.155, 12.488], [-2.642, -4.079, 12.456], [3.951, -9.159, 12.466], [0.54, -3.272, 13.486], [-1.242, -13.414, 13.526], [-0.318, -8.327, 13.477], [0.358, -0.655, 13.396], [-1.407, -10.774, 13.399], [-0.546, -5.708, 13.347], [-5.145, -7.544, 14.168], [1.487, -12.574, 14.108], [2.407, -7.55, 14.204], [1.884, -4.897, 14.554], [-5.461, -4.831, 14.473], [1.073, -9.926, 14.55], [-3.064, -9.218, 14.928], [-2.312, -4.286, 14.921], [4.45, -9.331, 14.857], [-2.438, -6.857, 14.874], [-1.592, -1.892, 14.86], [-3.314, -12.019, 14.899], [-5.752, -10.994, 16.826], [-4.422, -8.381, 16.928], [-4.502, -13.397, 16.994], [-2.938, -10.82, 17.039], [-9.956, -13.392, 16.929], [-8.54, -10.947, 16.344], [-2.963, -15.986, 16.798], [-1.683, -13.47, 16.78], [-8.585, -16.131, 16.562], [-7.247, -13.531, 16.778], [-1.402, -18.604, 16.699], [-0.229, -16.075, 16.732], [-7.221, -18.664, 16.783], [-5.819, -16.107, 16.68], [-5.794, -21.018, 17.007], [-4.153, -18.561, 17.062], [-7.242, -11.762, 19.082], [-5.833, -9.24, 19.122], [-5.831, -14.363, 19.122], [-4.431, -11.747, 19.192], [-3.004, -9.192, 19.22], [-9.983, -11.717, 19.152], [-4.387, -16.801, 19.144], [-2.981, -14.326, 19.155], [-1.568, -11.795, 19.156], [-8.594, -14.372, 19.122], [-2.87, -19.436, 19.197], [-1.566, -16.877, 19.11], [-0.2, -14.341, 19.118], [-7.187, -16.856, 19.075], [1.225, -16.848, 19.179], [-5.763, -19.351, 19.19], [-8.622, -12.653, 21.45], [-7.241, -10.116, 21.45], [-7.195, -15.191, 21.45], [-5.814, -12.653, 21.45], [-4.433, -10.116, 21.45], [-3.051, -7.578, 21.45], [-5.768, -17.729, 21.45], [-4.387, -15.191, 21.45], [-3.005, -12.653, 21.45], [-1.624, -10.116, 21.45], [-4.341, -20.266, 21.45], [-2.959, -17.729, 21.45], [-1.578, -15.191, 21.45], [-0.197, -12.653, 21.45], [-0.151, -17.729, 21.45], [1.23, -15.191, 21.45], [-5.829, -10.961, 23.753], [-4.448, -8.424, 23.753], [-4.402, -13.499, 23.753], [-3.021, -10.961, 23.753], [-10.019, -13.499, 23.753], [-8.638, -10.961, 23.753], [-2.975, -16.037, 23.753], [-1.593, -13.499, 23.753], [-8.592, -16.037, 23.753], [-7.21, -13.499, 23.753], [-1.548, -18.575, 23.753], [-0.166, -16.037, 23.753], [-7.164, -18.575, 23.753], [-5.783, -16.037, 23.753], [-5.737, -21.112, 23.753], [-4.356, -18.575, 23.753]]}, "run_times": ["search of a film's placings with PET-MAD (136 atoms): 87 s on 16 vCPUs (AMD EPYC).", "r²SCAN+rVV10 relaxation of a slab, 5 runs (64 to 136 atoms): 75 to 222 s each on 16 vCPUs (AMD EPYC, Intel Xeon)."]}